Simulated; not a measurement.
{"formula": "Zr3TiN4", "space_group": "Pm-3m", "property": "barrier to an atom's migration", "of": {"atom": "N", "mechanism": "vacancy", "path": "the easiest"}, "method": {"name": "r²SCAN in a supercell, on paths from nudged elastic bands in the learned potential PET-OMat", "program": "The DFT code, with UPET 0.3.1 and ASE 3.30 for the paths"}, "notes": ["The barrier is the least energy, above the lowest form of one isolated vacancy, at which the hops that were found join into an endless path. The energy to make the vacancy, its binding to other defects, and zero-point motion are left out.", "The supercell has 64 atoms and repeats every 9.0 Å, with the crystal's lattice held. The vacancy is neutral, since the crystal is a metal.", "The potential's own values and the size corrections come from structures that the learned potential PET-OMat relaxed and DFT didn't. The potential was trained on PBE.", "Each energy has its own size correction, for the strain between the defect and its periodic copies, which the potential finds in a cell of 256 atoms.", "PET-OMat takes no spins as input, and learned mostly from parallel ones.", "An element's sites are numbered in the order in which the structure lists them.", "Fixed settings of the search for hops, unless a run says otherwise: BFGS relaxes the defect's forms to 0.015 eV/Å or for 150 steps, whichever comes first. A band starts with 5 to 9 images between its ends, and has springs of 1 eV/Å² and the improved tangent. FIRE moves it to 0.3 eV/Å or for 25 steps, and then, with its top image climbing and looser limits for the others, to 0.04 eV/Å or for 80 steps. A band that passes a resting place is split there. A top image that hasn't settled is then moved on its own, by BFGS. A hop is given up if its ends relax to other places, if over 0.12 eV/Å is left on its top image, or if an atom jumps over 2.2 Å between images. In a larger cell BFGS relaxes each form and saddle to 0.01 eV/Å or for 110 steps, with a saddle kept from moving along its band. Any band still running 120 minutes into the search is stopped, and so is any relaxation at 180 minutes.", "Fixed settings of DFT's correction of a hop: it takes up to 10 quasi-Newton steps, which start from the potential's force constants and move no atom over 0.2 Å. They end once the next is predicted to change the energy by under 0.02 eV, or 0.06 after the last that is allowed, and that change is added. A saddle whose first forces reach 0.15 eV/Å (rms) is also tested by a step off it, if any step is left."], "caution": "Some of these results are doubtful; see the notes after them.", "structure": {"cell": {"a": 4.517}, "sites": [["Zr", "3c", 0, 0.5, 0.5], ["Ti", "1a", 0, 0, 0], ["N", "1b", 0.5, 0.5, 0.5], ["N", "3d", 0.5, 0, 0]], "relaxed_in": "r²SCAN", "starting_structure": "an ordered model of a disordered alloy, made by putting other elements into a structure from the Materials Project or the Crystallography Open Database and relaxing it with the learned potential PET-OMat"}, "values": {"barrier_eV": 2.46, "path_crosses_the_crystal": "in all three directions", "hops_calculated_in_DFT": [{"between": "N2 and N2", "length_Å": 3.19, "direction": "along ⟨110⟩", "saddle_above_the_lowest_form_eV": 2.46}], "neighbours_of_the_moving_atom": {"at_the_limiting_saddle": "1 Ti at 1.83 Å and 1 Zr at 2.00 Å", "nearest_other_atom_there": "Zr at 2.58 Å", "nearest_Ti_there_had_they_not_moved": "1.48 Å", "nearest_Ti_when_it_is_on_its_lattice_site": "2 at 2.26 Å"}, "size_correction_in_the_barrier_eV": -0.15, "by_the_learned_potential_alone": {"barrier_eV": 2.43, "energies_along_the_limiting_hop_without_size_correction_eV": [0.0, 0.75, 2.08, 2.58, 2.11, 0.77, 0.01], "limiting_hop_bows_by_Å": 0.1}}, "ground_state": {"method": "r²SCAN", "program": "dft", "energy_above_hull_meV_per_atom": 63, "magnetic_order": "antiferromagnetic", "kind_of_order_is_decided_in_this_method": false}, "notes_on_the_results": {"notes": ["As the potential relaxes it, without DFT, the vacancy is lowest at N2. It is 0.43 eV higher at N1.", "The supercell's net moment is 0.0 μB with the vacancy at rest, and 0.0 at the saddle. Each was started from one pattern of spins, and other states of the spins or orbitals, which weren't searched, could shift the barrier.", "On the potential's vacancy and saddle, r²SCAN found forces of 0.11 eV/Å (rms). Relaxing them in r²SCAN moved atoms by up to 0.07 Å. That took 1 step for the vacancy and 1 step for the saddle.", "In the supercell the potential has 2.58 eV for the saddle that limits its own easiest path, and on the same structures, with no atom moved, a second potential, MACE-MPA-0, has 2.42 eV.", "The search follows a limited number of forms and hops, and can miss a lower path. Of 5 candidate hops, 1 was followed to a saddle.", "The remaining notes are on the crystal's structure and ground state.", "The magnetic order is undecided, since the lowest states are too close to rank with confidence. Only some starts reach its moments, and DFT often gives such a metal moments that the real one lacks, so this one's may not be real."]}, "run_times": {"this_property": ["The learned potential PET-OMat, relaxations and nudged elastic bands for a vacancy's hops (63 atoms, at least 1 path, minima and saddles relaxed again with 255 atoms): 55 s on 16 vCPUs (Intel Xeon).", "The learned potential PET-OMat, finite-difference Hessian to precondition DFT's steps, 2 runs (63 atoms): 25 s each on 4 vCPUs (Intel Xeon).", "r²SCAN single point, 4 runs (63 atoms, 5×5×5 k-mesh, spin-polarised): 50 s to 12 min each on 16 vCPUs (AMD EPYC), summing to 25 min.", "Together these used 6.9 vCPU-hours."]}}